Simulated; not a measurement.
{"formula": "Ca4As2S", "space_group": "I-42d", "property": "surface energy and band edges", "of": {"face": "(0 0 1)", "terminations": ["half a plane of S, with 2 Ca at 0.54 Å beneath it as cut", "half a plane of S, with 2 Ca at 0.53 Å beneath it as cut"]}, "method": {"name": "r²SCAN on a slab, with HSE06 for the band edges that are marked so", "program": "dft", "known_error": "In our tests on ten faces, ionisation energies were on average 0.4 eV off in HSE06 and 0.8 in r²SCAN, and up to 1.1 and 1.7 too low (MgO), and seven faces' affinities 0.3 and 0.4 eV off on average, and up to 0.9 and 1.2; the surface energy is untested."}, "notes": ["The band edges are the crystal's own, and leave out the face's states in the gap, which either side may hold.", "The cut leaves half of one plane on each side, and a face that ends in a whole plane can have very different values.", "The cut breaks 10.3 Ca–As (2.91 to 3.15 Å) and 10.3 Ca–S (2.89 to 3.26 Å) bonds per nm², for the two new faces together.", "The slab's two sides differ, so its energy and stress are their means, and any pair of numbers is in the order of the terminations.", "The slab is bare and stoichiometric. A learned potential (PET-OMat) chose its cut and starting positions, from which r²SCAN relaxed it, with its middle held. A reconstruction may have been missed.", "The remaining notes are on the crystal's structure and ground state.", "The gap in r²SCAN is typically 20 to 30% too narrow, by our tests."], "caution": "Some of these results are doubtful; see the notes after them.", "structure": {"cell": {"a": 8.803, "c": 8.877}, "sites": [["Ca", "16e", 0.0694, 0.1849, 0.3102], ["As", "8d", 0.3679, 0.25, 0.125], ["S", "4a", 0, 0, 0]], "relaxed_in": "r²SCAN", "starting_structure": "a calculated one from the Alexandria database", "slab": {"atoms": 140, "thickness_A": 22.2, "surface_cell": {"a": 8.8, "b": 17.61, "gamma": 90.0}}}, "values": {"mean_surface_energy_J_per_m2": 0.81, "ionisation_energy_eV": [3.81, 3.81], "electron_affinity_eV": [1.79, 1.79], "ionisation_energy_hse06_eV": [4.0, 3.99], "electron_affinity_hse06_eV": [1.63, 1.63], "filled_surface_states_above_valence_top_eV": 0.19, "empty_surface_states_below_conduction_bottom_eV": 0.96, "mean_tensile_surface_stress_averaged_over_directions_N_per_m": 0.1, "outer_atoms_move_out_from_slab_middle_A": [{"S": -0.39}, {"S": -0.41}]}, "ground_state": {"method": "r²SCAN", "program": "dft", "energy_above_hull_meV_per_atom": 17, "magnetic_order": "none"}, "notes_on_the_results": {"notes": ["Another cut of this face, which the learned potential puts about as low or lower, wasn't calculated to the end or failed a check."]}, "run_times": {"this_property": ["The learned potential PET-OMat, first guess at the structure, which DFT may not use (14 atoms): 6 s on 4 vCPUs (AMD EPYC).", "The learned potential PET-OMat, screening and relaxations of candidate slabs, 4 runs (at most 128 atoms): from 66 s (1 face) to 5.0 min (12 faces) on 16 vCPUs, summing to 8.5 min.", "r²SCAN single point, 31 runs: from 9 s (28 atoms, 36 k-points) to 7.6 min (84 atoms, 32 k-points, cell with vacuum) on 16 vCPUs, summing to 56 min.", "r²SCAN single point, 5 runs: from 12 s (14 atoms, 36 k-points) to 76 s (42 atoms, 4 k-points, cell with vacuum) on 4 vCPUs (Intel Xeon), summing to 2.7 min.", "r²SCAN relaxation in a fixed cell, 8 runs (cell with vacuum): from 15 s (42 atoms, 4 k-points, 5 steps) to 8.6 min (140 atoms, 6 k-points, 7 steps) on 16 vCPUs, summing to 16 min.", "r²SCAN single point with band energies, 5 runs (cell with vacuum): from 96 s (70 atoms, 9 k-points, bands at 20 k-points) to 14 min (140 atoms, 8 k-points, bands at 17 k-points) on 16 vCPUs, summing to 25 min.", "r²SCAN single point with band energies (14 atoms, 3×3×3 k-mesh, bands at 1 k-point): 8 s on 4 vCPUs (Intel Xeon).", "HSE06 single point with band energies (14 atoms, 3×3×3 k-mesh, bands at 1 k-point): 13 s on 16 vCPUs (AMD EPYC).", "HSE06 single point, 4 runs (cell with vacuum): from 41 s (42 atoms, 4 k-points) to 8.9 min (56 atoms, 6 k-points) on 16 vCPUs, summing to 13 min.", "r²SCAN single point, 4 runs: from 9 s (14 atoms, 54 k-points) to 4.1 min (42 atoms, 9 k-points, cell with vacuum) on 4 vCPUs, summing to 8.1 min.", "r²SCAN relaxation in a fixed cell, 2 runs (42 atoms, 4 k-points, cell with vacuum): 69 s (5 steps) and 79 s (4 steps) on 4 vCPUs.", "Together these used 32 vCPU-hours.", "These runs were for 9 cuts of its faces together."]}}